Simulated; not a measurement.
{"formula": "MoPt2Au", "space_group": "P4/mmm", "property": "optical response and colour of a metal", "method": {"name": "r²SCAN", "program": "dft", "known_error": "In our tests on 21 metals, its reflectance near 633 nm missed the measured one by 4 percentage points in the median, but by 19 to 28 in copper, TiN and AuAl₂, and in an earlier test by 38 in VN."}, "notes": ["The spectrum is that of independent particles, without local fields or spin–orbit coupling. The free electrons' damping isn't calculated, but taken as 0.1 eV. The transitions between bands are smeared by 0.1 eV, and their lifetimes, which would smooth peaks and dips, are left out.", "A reflectance is a flat surface's at normal incidence, and the colour is that of its mirror reflection in daylight. They and ε are means over polarisations. The film is free-standing and has that mean ε, and the sunlight is AM1.5G. The sphere is far smaller than the wavelength, and a value for a range is a mean over photon energy. The dip is the lowest clear local minimum from 390 to 750 nm, and its place is only rough.", "r²SCAN puts the filled d bands of Au too high, so any transitions from them begin too low, in a true metal by some tenths of an eV.", "The lowest plasmon is taken as the first energy at which ε₁ rises through zero with an ε₂ under 2, or under 5 if that zero is sharp. The strongest peak of energy loss can lie far higher. Over 8 eV ε₁ often grazes zero, so the plasmon can be many eV wide, and another zero could have counted. Its energy hasn't been tested against measurement."], "values": {"unscreened_plasma_energy_of_free_electrons_eV": 6.24, "least_unscreened_plasma_energy_over_polarisations_eV": 5.36, "polarisation_of_plasmon_and_onset": "across c", "lowest_plasmon_eV": 11.91, "interband_onset_eV": null, "reflectance_percent": {"450 nm": 63, "550 nm": 62, "633 nm": 59, "650 nm": 61}, "permittivity_at_633_nm": {"ε1": -1.2, "ε2": 27}, "dip_in_reflectance": {"wavelength_nm": 400, "reflectance_percent": 56}, "interband_ε2": {"0.5 eV": 86, "0.75 eV": 59, "1 eV": 49, "1.25 eV": 34, "1.5 eV": 30, "2 eV": 27, "3 eV": 17, "5 eV": 8.1}, "plasmonic_quality_−ε1/ε2_at_633_nm": 0.04, "colour_CIELAB": {"L*": 83, "a*": -3, "b*": -1, "C*": 3}, "sunlight_absorbed_by_an_opaque_piece_percent": 33, "daylight_through_a_10_nm_film_percent": 13, "width_of_hyperbolic_range_eV": 0.0, "absorption_of_a_small_sphere_in_water_um2_per_um3": {"400 to 700 nm": 11, "700 to 1350 nm": 3.8}, "mean_interband_ε2_from_800_to_2500_nm": 49}, "structure": {"cell": {"a": 2.799, "c": 8.066}, "sites": [["Mo", "1a", 0, 0, 0], ["Pt", "2h", 0.5, 0.5, 0.2316], ["Au", "1b", 0, 0, 0.5]], "relaxed_in": "r²SCAN", "starting_structure": "a calculated one from the Alexandria database"}, "ground_state": {"method": "r²SCAN", "program": "dft", "energy_above_hull_meV_per_atom": 51, "magnetic_order": "none"}, "notes_on_the_results": {"notes": ["The free electrons' plasma energy is 6.24 eV (6.6 across c and 5.4 along c). The plasmon is given for light polarised across c, where the crystal conducts best. That polarisation's ε₁ first rises through zero at 1.95 eV, but with an ε₂ of 32 that is too damped to count as a plasmon. The lowest zero that is sharp, or has little loss, is the plasmon at 11.91 eV.", "For light polarised across c, the ε₂ of the transitions between bands is already over 1 at 0.3 eV, the lowest energy that is looked at, so no onset is given. A clear window, in which it stays under 1 just above the plasmon, is looked for only where the plasmon lies under 5 eV.", "At 633 nm, depending on the polarisation, it reflects 61% across c and 57% along c, a contrast of 4 points.", "The absorption of a small sphere of it in water has no strong, clear peak between 0.5 and 5 eV, but rises to 63 μm² per μm³ by 5 eV. The sphere's plasmon needs ε₁ near −3.5 and a small ε₂.", "From 2.98 eV to 3.44 eV, ε₁ is negative for one polarisation and positive for another, and that is the widest of several such stretches. But to count as hyperbolic it has to be larger in size than ε₂ in both, and no such range is 0.05 eV wide. Within that stretch it comes nearest at 3.24 eV, where ε is −7.5 + 19i across c and 3.4 + 18i along c."]}, "run_times": {"this_property": ["r²SCAN single point with independent-particle optics (4 atoms, 968 k-points, 484-point k-mesh for the optics, 71 bands, k·p interpolation between the k-points): 35 s on 4 vCPUs (AMD EPYC)."]}}